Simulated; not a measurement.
{"formula": "Sr2Ca6Au", "space_group": "Fm-3m", "property": "relaxed structure and formation energy", "method": {"name": "r²SCAN", "program": "dft", "known_error": "On alloys and other crystals with few anions or none in our tests, it missed measured formation enthalpies by 0.05 eV per atom and volumes by 1.5% on average. Its competing phases and elements may have used any of our builds. Put on one zero, their energies agreed within 0.13 meV per atom in nine of ten, but about one magnetic run in fifty ended in another state."}, "notes": ["A learned potential took the relaxation's first steps, and DFT finished it. No distortion of lower symmetry was looked for, except any that an order of spins or orbitals brings, so the crystal may be unstable against one.", "The values with spin–orbit coupling rest on a further run, with no atom moved and the spins started along c. All the others leave it out.", "The hull is built from a list of measured and predicted phases of these elements, in the same method. Most of those were relaxed by a learned potential and then loosely by DFT, which in a few left the potential's cell as it was.", "In our tests the cohesive energies of 22 transition metals missed by 0.4 eV per atom on average, and a compound carries its elements' errors in proportion.", "The states at the Fermi level are averaged over about 0.1 eV.", "The formation energy is relative to fcc Sr (ferromagnetic in r²SCAN, unlike the real metal; the moments lower that metal by about 8 meV per Sr atom), fcc Ca and fcc Au.", "Our list of phases has no other structure of this formula, so none was compared.", "r²SCAN can give a metal moments that are too large, or that the real one lacks, and can choose the wrong order."], "values": {"formation_energy_eV_per_atom": -0.203, "energy_above_hull_meV_per_atom": 23, "cohesive_energy_eV_per_atom": 2.37, "band_gap_eV": 0.0, "states_at_fermi_level_per_eV_per_atom": 0.86, "unenhanced_sommerfeld_coefficient_mJ_per_K2_per_mol_of_atoms": 2.02, "density_g_per_cm3": 2.64, "volume_Å3_per_atom": 42.85, "magnetic_order": "ferromagnetic", "kind_of_order_is_decided_in_this_method": true, "net_moment_μB_per_formula_unit": 0.55, "formation_energy_with_spin_orbit_eV_per_atom": -0.208, "band_gap_with_spin_orbit_eV": 0.0, "dimensions_of_bonding": 3, "is_polar": false, "nearest_neighbours_Å": {"Ca–Au": 2.92, "Sr–Ca": 4.09}, "neighbours": {"Sr": "12 Ca at 4.09 Å [cuboctahedron]", "Ca": "1 Au at 2.92 Å, 8 Ca (4 at 4.04 and 4 at 4.13 Å) and 4 Sr at 4.09 Å", "Au": "6 Ca at 2.92 Å [octahedron]"}, "lowest_mixture_of_other_formulas": [{"formula": "Ca5Au2", "space_group": "C2/c", "share_of_atoms": 0.389, "formation_energy_eV_per_atom": -0.573, "structure_is_from": "the Materials Project"}, {"formula": "Sr2Ca", "space_group": "P-3m1", "share_of_atoms": 0.333, "formation_energy_eV_per_atom": -0.01, "structure_is_from": "our own calculations"}, {"formula": "Ca", "share_of_atoms": 0.278}], "energy_above_that_mixture_meV_per_atom": 23}, "structure": {"cell": {"a": 11.554}, "sites": [["Sr", "8c", 0.25, 0.25, 0.25], ["Ca", "24e", 0.2527, 0, 0], ["Au", "4a", 0, 0, 0]], "relaxed_in": "r²SCAN", "before_relaxation": {"source": "a calculated one from the Alexandria database", "space_group": "Fm-3m", "cell": {"a": 11.474}, "sites": [["Sr", "8c", 0.25, 0.25, 0.25], ["Ca", "24e", 0.2558, 0, 0], ["Au", "4a", 0, 0, 0]]}}, "notes_on_the_results": {"notes": ["The relaxed crystal is itself among the listed phases, one from Alexandria.", "Its states at the Fermi level have no value with spin–orbit coupling, since the ground state and the further runs with it and without it don't all have the same net moment, which may or may not be the coupling's doing."]}, "run_times": {"relaxation_and_ground_state": ["The learned potential PET-MAD, first guess at the structure, which DFT may not use (9 atoms): 9 s on 4 vCPUs (Intel Xeon).", "r²SCAN single point, 6 runs (9 atoms): from 7 s (5×5×5 k-mesh, light settings) to 38 s (5×5×5 k-mesh, spin-polarised, light settings) on 4 vCPUs (AMD EPYC), summing to 2.0 min.", "r²SCAN single point (18 atoms, 54 k-points, spin-polarised, light settings): 37 s on 16 vCPUs (AMD EPYC).", "r²SCAN relaxation, 3 runs (9 atoms): from 9 s (6×6×6 k-mesh, 3 steps) to 17 s (6×6×6 k-mesh, spin-polarised, 2 steps) on 16 vCPUs (AMD EPYC), summing to 36 s.", "r²SCAN single point with band energies (9 atoms, 6×6×6 k-mesh, bands at 29 k-points, spin-polarised): 25 s on 16 vCPUs (AMD EPYC).", "r²SCAN single point with density of states (9 atoms, 4×4×4 k-mesh, 8×8×8 k-mesh for the density of states, spin-polarised): 20 s on 16 vCPUs (AMD EPYC).", "r²SCAN+SOC single point with density of states (9 atoms, 4×4×4 k-mesh, 8×8×8 k-mesh for the density of states): 89 s on 16 vCPUs (AMD EPYC).", "Together these used 64 vCPU-minutes."]}}